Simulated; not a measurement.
{"series": "Fluorite oxides with 2 Eu on cation sites and 1 anion vacancy, in a cell of 32 formula units, stress-free", "what_changes": "the host", "about": "These values are gathered from the members' own records, and the series may have further members that aren't given here. A pair of members is compared in the methods that have both. The methods disagree on it if two put it in opposite orders, each by more than any stated margin, and it's otherwise too close to tell if one is within that margin. Signs are counted likewise. A percentage is null where the mean size is within the margin. Agreement between methods doesn't show that they're right.", "quantities": [{"quantity": "the monoclinic (P2₁/c) phase's energy over the polar phase's, in meV per formula unit", "methods_and_checks": ["DFT, from structures that the learned potential PET-MAD proposed. Each semilocal functional has its own relaxations, and any other method is a single point on those of r²SCAN+rVV10. The nearest checks against measurements follow, for r²SCAN+rVV10. The tetragonal phase's energy over the monoclinic's at 0 K, against the heats of that change in hot HfO2 and ZrO2: 28% too high on 2 values (mark 30%); the change is 98% off. This missed our marks. Whether the dopants with which one lab found a high remanent polarisation (Y, La, Sr, Ba, Nd, Sm and Er) favour polar over monoclinic HfO2, at 6.25%, more than those with a low one (Al, Ga, In, Mg, Co and Ni): 42 of 42 pairs go the right way. This met our marks. The order within either group wasn't tested. Which way HfO2's phases move with more Y, Sr, Ba, Mg or Ce, against experiment: 5 of 6 go the right way. This met our marks. The wrong one is Mg's."], "members": [{"member": "Hf0.5Zr0.5O2", "r²SCAN+rVV10": -22.9, "r²SCAN": -39.7, "PBEsol": -40.6, "LDA": -27.0, "HSE06": -50.1}, {"member": "HfO2", "r²SCAN+rVV10": -27.7, "r²SCAN": -46.8, "PBEsol": -46.1, "LDA": -32.9, "HSE06": -58.0}, {"member": "ZrO2", "r²SCAN+rVV10": -20.3, "r²SCAN": -37.2, "PBEsol": -39.3, "LDA": -24.8, "HSE06": -50.9}], "agreement": {"margin": 2.0, "all methods": {"on_each_member's_sign": {"agree": 3, "disagree": 0}, "on_each_pair's_order": {"agree": 2, "disagree": 0, "too_close_to_tell": 1}}, "r²SCAN against r²SCAN+rVV10": {"on_each_member's_sign": {"agree": 3, "disagree": 0}, "on_each_pair's_order": {"agree": 3, "disagree": 0}, "mean_difference": -17.6, "mean_absolute_difference_as_percent_of_the_mean_size": 74.5, "mean_absolute_difference_in_changes_between_members_as_percent_of_their_mean_size": 31.1}, "PBEsol against r²SCAN+rVV10": {"on_each_member's_sign": {"agree": 3, "disagree": 0}, "on_each_pair's_order": {"agree": 2, "disagree": 0, "too_close_to_tell": 1}, "mean_difference": -18.4, "mean_absolute_difference_as_percent_of_the_mean_size": 77.7, "mean_absolute_difference_in_changes_between_members_as_percent_of_their_mean_size": 17.6}, "LDA against r²SCAN+rVV10": {"on_each_member's_sign": {"agree": 3, "disagree": 0}, "on_each_pair's_order": {"agree": 3, "disagree": 0}, "mean_difference": -4.6, "mean_absolute_difference_as_percent_of_the_mean_size": 19.5, "mean_absolute_difference_in_changes_between_members_as_percent_of_their_mean_size": 14.9}, "HSE06 against r²SCAN+rVV10": {"on_each_member's_sign": {"agree": 3, "disagree": 0}, "on_each_pair's_order": {"agree": 2, "disagree": 0, "too_close_to_tell": 1}, "mean_difference": -29.4, "mean_absolute_difference_as_percent_of_the_mean_size": 124.3, "mean_absolute_difference_in_changes_between_members_as_percent_of_their_mean_size": 45.9}}}, {"quantity": "the tetragonal (P4₂/nmc) phase's energy over the polar phase's, in meV per formula unit", "methods_and_checks": ["DFT, from structures that the learned potential PET-MAD proposed. Each semilocal functional has its own relaxations, and any other method is a single point on those of r²SCAN+rVV10. The nearest checks against measurements follow, for r²SCAN+rVV10. The tetragonal phase's energy over the monoclinic's at 0 K, against the heats of that change in hot HfO2 and ZrO2: 28% too high on 2 values (mark 30%); the change is 98% off. This missed our marks. Whether the dopants with which one lab found a high remanent polarisation (Y, La, Sr, Ba, Nd, Sm and Er) favour polar over monoclinic HfO2, at 6.25%, more than those with a low one (Al, Ga, In, Mg, Co and Ni): 42 of 42 pairs go the right way. This met our marks. The order within either group wasn't tested. Which way HfO2's phases move with more Y, Sr, Ba, Mg or Ce, against experiment: 5 of 6 go the right way. This met our marks. The wrong one is Mg's."], "members": [{"member": "Hf0.5Zr0.5O2", "note": "Its own record lists a doubt. Of the Hf and Zr that could have eight bonds in the tetragonal cell, fewer keep them in r²SCAN (50%) than in r²SCAN+rVV10 (80%). So that cell has distorted there, and part of the difference between the functionals is one of structure.", "r²SCAN+rVV10": 19.0, "PBEsol": 17.0, "LDA": 3.8, "HSE06": 19.8}, {"member": "HfO2", "note": "Its own record lists a doubt. The cell that is listed as tetragonal is so only on average. It has distorted with the cell's own period, and only 57% of the Hf and Zr that could have eight bonds keep them. An undistorted tetragonal phase would lie higher.", "r²SCAN+rVV10": 30.2, "r²SCAN": 32.0, "PBEsol": 27.5, "LDA": 19.7, "HSE06": 27.2}, {"member": "ZrO2", "r²SCAN+rVV10": -2.2, "r²SCAN": 4.8, "PBEsol": -1.8, "LDA": -22.3, "HSE06": 6.2}]}, {"quantity": "the polar phase's gap, in eV", "methods_and_checks": ["DFT, from structures that the learned potential PET-MAD proposed. Each semilocal functional has its own relaxations, and any other method is a single point on those of r²SCAN+rVV10. The gap counts a defect's level. The nearest checks against measurements follow. The HSE06 gap, against a film of Hf0.5Zr0.5O2: 6% too high on 1 value (mark 10%). This met our marks."], "members": [{"member": "Hf0.5Zr0.5O2", "r²SCAN+rVV10": 3.77, "r²SCAN": 3.84, "PBEsol": 3.37, "LDA": 3.33, "HSE06": 4.87}, {"member": "HfO2", "r²SCAN+rVV10": 3.81, "r²SCAN": 3.88, "PBEsol": 3.39, "LDA": 3.35, "HSE06": 4.91}, {"member": "ZrO2", "r²SCAN+rVV10": 3.98, "r²SCAN": 4.02, "PBEsol": 3.52, "LDA": 3.55, "HSE06": 5.07}], "agreement": {"margin": 0.03, "all methods": {"on_each_member's_sign": {"agree": 3, "disagree": 0}, "on_each_pair's_order": {"agree": 2, "disagree": 0, "too_close_to_tell": 1}}, "r²SCAN against r²SCAN+rVV10": {"on_each_member's_sign": {"agree": 3, "disagree": 0}, "on_each_pair's_order": {"agree": 3, "disagree": 0}, "mean_difference": 0.06, "mean_absolute_difference_as_percent_of_the_mean_size": 1.6, "mean_absolute_difference_in_changes_between_members_as_percent_of_their_mean_size": 14.3}, "PBEsol against r²SCAN+rVV10": {"on_each_member's_sign": {"agree": 3, "disagree": 0}, "on_each_pair's_order": {"agree": 2, "disagree": 0, "too_close_to_tell": 1}, "mean_difference": -0.427, "mean_absolute_difference_as_percent_of_the_mean_size": 11.1, "mean_absolute_difference_in_changes_between_members_as_percent_of_their_mean_size": 28.6}, "LDA against r²SCAN+rVV10": {"on_each_member's_sign": {"agree": 3, "disagree": 0}, "on_each_pair's_order": {"agree": 2, "disagree": 0, "too_close_to_tell": 1}, "mean_difference": -0.443, "mean_absolute_difference_as_percent_of_the_mean_size": 11.5, "mean_absolute_difference_in_changes_between_members_as_percent_of_their_mean_size": 14.3}, "HSE06 against r²SCAN+rVV10": {"on_each_member's_sign": {"agree": 3, "disagree": 0}, "on_each_pair's_order": {"agree": 3, "disagree": 0}, "mean_difference": 1.1, "mean_absolute_difference_as_percent_of_the_mean_size": 28.5, "mean_absolute_difference_in_changes_between_members_as_percent_of_their_mean_size": 4.8}}}, {"quantity": "the barrier to uniform reversal by the tetragonal structure, in meV per formula unit", "methods_and_checks": ["DFT, from structures that the learned potential PET-MAD proposed. Each semilocal functional has its own relaxations, and any other method is a single point on those of r²SCAN+rVV10. A barrier is its top over the starting state, so it leaves out the larger climb from any lower structure on the way. Barriers have no measured values. The nearest checks against measurements follow, for r²SCAN+rVV10. The steepest slope of a uniform reversal's energy against its polarisation, on the route where it's least, against the coercive fields along c of (111) HfO2 films with Ce, Y or Zr: 7.7 times as large on 5 values (mark 50%). This missed our marks. Films switch by nuclei and moving walls."], "members": [{"member": "Hf0.5Zr0.5O2", "r²SCAN+rVV10": 51.8, "r²SCAN": 51.1, "PBEsol": 48.2, "LDA": 42.2, "HSE06": 49.3}, {"member": "HfO2", "r²SCAN+rVV10": 71.1, "r²SCAN": 69.7, "PBEsol": 65.3, "LDA": 63.3, "HSE06": 65.0}, {"member": "ZrO2", "r²SCAN+rVV10": 28.3, "r²SCAN": 27.6, "PBEsol": 29.0, "LDA": 27.5, "HSE06": 27.8}], "agreement": {"margin": 2.0, "all methods": {"on_each_member's_sign": {"agree": 3, "disagree": 0}, "on_each_pair's_order": {"agree": 3, "disagree": 0}}, "r²SCAN against r²SCAN+rVV10": {"on_each_member's_sign": {"agree": 3, "disagree": 0}, "on_each_pair's_order": {"agree": 3, "disagree": 0}, "mean_difference": -0.933, "mean_absolute_difference_as_percent_of_the_mean_size": 1.9, "mean_absolute_difference_in_changes_between_members_as_percent_of_their_mean_size": 1.6}, "PBEsol against r²SCAN+rVV10": {"on_each_member's_sign": {"agree": 3, "disagree": 0}, "on_each_pair's_order": {"agree": 3, "disagree": 0}, "mean_difference": -2.9, "mean_absolute_difference_as_percent_of_the_mean_size": 6.7, "mean_absolute_difference_in_changes_between_members_as_percent_of_their_mean_size": 15.2}, "LDA against r²SCAN+rVV10": {"on_each_member's_sign": {"agree": 3, "disagree": 0}, "on_each_pair's_order": {"agree": 3, "disagree": 0}, "mean_difference": -6.07, "mean_absolute_difference_as_percent_of_the_mean_size": 12.0, "mean_absolute_difference_in_changes_between_members_as_percent_of_their_mean_size": 20.6}, "HSE06 against r²SCAN+rVV10": {"on_each_member's_sign": {"agree": 3, "disagree": 0}, "on_each_pair's_order": {"agree": 3, "disagree": 0}, "mean_difference": -3.03, "mean_absolute_difference_as_percent_of_the_mean_size": 6.0, "mean_absolute_difference_in_changes_between_members_as_percent_of_their_mean_size": 13.1}}}, {"quantity": "the barrier to uniform reversal across the cation planes, in meV per formula unit", "methods_and_checks": ["DFT, from structures that the learned potential PET-MAD proposed. Each semilocal functional has its own relaxations, and any other method is a single point on those of r²SCAN+rVV10. A barrier is its top over the starting state, so it leaves out the larger climb from any lower structure on the way. Barriers have no measured values. The nearest checks against measurements follow, for r²SCAN+rVV10. The steepest slope of a uniform reversal's energy against its polarisation, on the route where it's least, against the coercive fields along c of (111) HfO2 films with Ce, Y or Zr: 7.7 times as large on 5 values (mark 50%). This missed our marks. Films switch by nuclei and moving walls."], "members": [{"member": "Hf0.5Zr0.5O2", "r²SCAN+rVV10": 140.9, "r²SCAN": 152.1, "PBEsol": 143.2, "LDA": 140.7, "HSE06": 170.3}, {"member": "HfO2", "r²SCAN+rVV10": 158.5, "r²SCAN": 169.9, "PBEsol": 159.0, "LDA": 156.7, "HSE06": 186.1}, {"member": "ZrO2", "r²SCAN+rVV10": 144.1, "r²SCAN": 156.2, "PBEsol": 146.9, "LDA": 144.5, "HSE06": 177.4}], "agreement": {"margin": 2.0, "all methods": {"on_each_member's_sign": {"agree": 3, "disagree": 0}, "on_each_pair's_order": {"agree": 3, "disagree": 0}}, "r²SCAN against r²SCAN+rVV10": {"on_each_member's_sign": {"agree": 3, "disagree": 0}, "on_each_pair's_order": {"agree": 3, "disagree": 0}, "mean_difference": 11.6, "mean_absolute_difference_as_percent_of_the_mean_size": 7.8, "mean_absolute_difference_in_changes_between_members_as_percent_of_their_mean_size": 5.1}, "PBEsol against r²SCAN+rVV10": {"on_each_member's_sign": {"agree": 3, "disagree": 0}, "on_each_pair's_order": {"agree": 3, "disagree": 0}, "mean_difference": 1.87, "mean_absolute_difference_as_percent_of_the_mean_size": 1.3, "mean_absolute_difference_in_changes_between_members_as_percent_of_their_mean_size": 13.1}, "LDA against r²SCAN+rVV10": {"on_each_member's_sign": {"agree": 3, "disagree": 0}, "on_each_pair's_order": {"agree": 3, "disagree": 0}, "mean_difference": -0.533, "mean_absolute_difference_as_percent_of_the_mean_size": 0.5, "mean_absolute_difference_in_changes_between_members_as_percent_of_their_mean_size": 12.5}, "HSE06 against r²SCAN+rVV10": {"on_each_member's_sign": {"agree": 3, "disagree": 0}, "on_each_pair's_order": {"agree": 3, "disagree": 0}, "mean_difference": 30.1, "mean_absolute_difference_as_percent_of_the_mean_size": 20.4, "mean_absolute_difference_in_changes_between_members_as_percent_of_their_mean_size": 32.4}}}, {"quantity": "the barrier on the lowest free path found, in meV per formula unit", "methods_and_checks": ["DFT, from structures that the learned potential PET-MAD proposed. Each semilocal functional has its own relaxations, and any other method is a single point on those of r²SCAN+rVV10. A barrier is its top over the starting state, so it leaves out the larger climb from any lower structure on the way. On a free path the rows of atoms needn't reverse in step, so its barrier depends on the cell's size. The main method is r²SCAN+rVV10. The other methods have only the saddle that is highest in the main one. Barriers have no measured values. The nearest checks against measurements follow, for r²SCAN+rVV10. The steepest slope of a uniform reversal's energy against its polarisation, on the route where it's least, against the coercive fields along c of (111) HfO2 films with Ce, Y or Zr: 7.7 times as large on 5 values (mark 50%). This missed our marks. Films switch by nuclei and moving walls."], "members": [{"member": "Hf0.5Zr0.5O2", "r²SCAN+rVV10": 41.5, "r²SCAN": 41.0, "PBEsol": 39.2, "LDA": 35.8, "HSE06": 39.1}, {"member": "HfO2", "r²SCAN": 54.0, "LDA": 47.4}, {"member": "ZrO2", "r²SCAN+rVV10": 14.8, "r²SCAN": 15.0, "PBEsol": 15.3, "LDA": 13.2, "HSE06": 14.3}]}, {"quantity": "the polarisation that reverses by the tetragonal structure, in μC/cm²", "methods_and_checks": ["DFT, from structures that the learned potential PET-MAD proposed. Each semilocal functional has its own relaxations, and any other method is a single point on those of r²SCAN+rVV10. The nearest checks against measurements follow, for r²SCAN+rVV10. The polarisation by the tetragonal route, against spontaneous ones inferred from Y-doped HfO2 films: 12% off on 3 values (mark 20%). This met our marks. That polarisation, against √3 times the remanent one of (111) HfO2 films with Ce, Y or Zr: 2.1 times as large on 5 values (mark 20%); the changes are 46% off; 2 of 2 go the right way. This missed our marks. A remanent value counts only the part of a film that is polar and switches."], "members": [{"member": "Hf0.5Zr0.5O2", "r²SCAN+rVV10": 48.6, "r²SCAN": 46.8, "PBEsol": 49.1, "LDA": 50.9}, {"member": "HfO2", "r²SCAN+rVV10": 49.0, "r²SCAN": 47.1, "PBEsol": 49.3, "LDA": 51.4}, {"member": "ZrO2", "r²SCAN+rVV10": 47.3, "r²SCAN": 45.7, "PBEsol": 48.3, "LDA": 49.2}], "agreement": {"margin": 0.3, "all methods": {"on_each_member's_sign": {"agree": 3, "disagree": 0}, "on_each_pair's_order": {"agree": 2, "disagree": 0, "too_close_to_tell": 1}}, "r²SCAN against r²SCAN+rVV10": {"on_each_member's_sign": {"agree": 3, "disagree": 0}, "on_each_pair's_order": {"agree": 2, "disagree": 0, "too_close_to_tell": 1}, "mean_difference": -1.77, "mean_absolute_difference_as_percent_of_the_mean_size": 3.7, "mean_absolute_difference_in_changes_between_members_as_percent_of_their_mean_size": 17.6}, "PBEsol against r²SCAN+rVV10": {"on_each_member's_sign": {"agree": 3, "disagree": 0}, "on_each_pair's_order": {"agree": 2, "disagree": 0, "too_close_to_tell": 1}, "mean_difference": 0.6, "mean_absolute_difference_as_percent_of_the_mean_size": 1.2, "mean_absolute_difference_in_changes_between_members_as_percent_of_their_mean_size": 41.2}, "LDA against r²SCAN+rVV10": {"on_each_member's_sign": {"agree": 3, "disagree": 0}, "on_each_pair's_order": {"agree": 3, "disagree": 0}, "mean_difference": 2.2, "mean_absolute_difference_as_percent_of_the_mean_size": 4.6, "mean_absolute_difference_in_changes_between_members_as_percent_of_their_mean_size": 29.4}}}, {"quantity": "the polarisation that reverses across the cation planes, in μC/cm²", "methods_and_checks": ["DFT, from structures that the learned potential PET-MAD proposed. Each semilocal functional has its own relaxations, and any other method is a single point on those of r²SCAN+rVV10. The nearest checks against measurements follow, for r²SCAN+rVV10. The polarisation by the tetragonal route, against spontaneous ones inferred from Y-doped HfO2 films: 12% off on 3 values (mark 20%). This met our marks. That polarisation, against √3 times the remanent one of (111) HfO2 films with Ce, Y or Zr: 2.1 times as large on 5 values (mark 20%); the changes are 46% off; 2 of 2 go the right way. This missed our marks. A remanent value counts only the part of a film that is polar and switches."], "members": [{"member": "Hf0.5Zr0.5O2", "r²SCAN+rVV10": 65.9, "r²SCAN": 67.3, "PBEsol": 66.1, "LDA": 66.0}, {"member": "HfO2", "r²SCAN+rVV10": 66.8, "r²SCAN": 68.2, "PBEsol": 66.9, "LDA": 66.6}, {"member": "ZrO2", "r²SCAN+rVV10": 67.9, "r²SCAN": 68.8, "PBEsol": 67.5, "LDA": 68.5}], "agreement": {"margin": 0.3, "all methods": {"on_each_member's_sign": {"agree": 3, "disagree": 0}, "on_each_pair's_order": {"agree": 3, "disagree": 0}}, "r²SCAN against r²SCAN+rVV10": {"on_each_member's_sign": {"agree": 3, "disagree": 0}, "on_each_pair's_order": {"agree": 3, "disagree": 0}, "mean_difference": 1.23, "mean_absolute_difference_as_percent_of_the_mean_size": 1.8, "mean_absolute_difference_in_changes_between_members_as_percent_of_their_mean_size": 25.0}, "PBEsol against r²SCAN+rVV10": {"on_each_member's_sign": {"agree": 3, "disagree": 0}, "on_each_pair's_order": {"agree": 3, "disagree": 0}, "mean_difference": -0.0333, "mean_absolute_difference_as_percent_of_the_mean_size": 0.3, "mean_absolute_difference_in_changes_between_members_as_percent_of_their_mean_size": 30.0}, "LDA against r²SCAN+rVV10": {"on_each_member's_sign": {"agree": 3, "disagree": 0}, "on_each_pair's_order": {"agree": 3, "disagree": 0}, "mean_difference": 0.167, "mean_absolute_difference_as_percent_of_the_mean_size": 0.4, "mean_absolute_difference_in_changes_between_members_as_percent_of_their_mean_size": 40.0}}}]}